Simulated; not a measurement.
{"formula": "Ni6Au2NS", "space_group": "R-3m", "property": "orbital make-up of the electronic states", "method": {"name": "r²SCAN, with Löwdin's projections of the states", "program": "our DFT code", "known_error": "In our tests on 61 crystals, our DFT code and VASP agreed within 0.05 eV on a centre and 1 point on a share nine times in ten, but another choice of orbitals often changes a share by 10 to 60% of itself, and typically moves a centre by 0.1 eV, or by 0.3 for an early metal's d and 0.7 for a metal's p."}, "notes": ["Our DFT code projects the states on free atoms' orbitals, made orthogonal by Löwdin's method, and our own script averages over energy, so counts and shares are approximate.", "A shell's centre is the mean energy of the middle 80% of its filled states, over all its element's atoms, and its marks are the means around their 10% and 90% points. Its count includes its share of the bonds, so a formally empty shell has one too.", "What a shell has below the lowest energy that is counted, as in the 2s bands of N, O and F, is left out, so its count can be short.", "Energies are from the Fermi level, and states are counted down to −12 eV. A shell may have gaps between its marks, so its centre is a mean and needn't be a level. Weight in a distant band can pull a mark far out, and the centre too.", "Densities of states are of both spins, and are converged to about 5%, except beside narrow peaks and in dips. Those at the Fermi level are averaged over about 0.1 eV, so beside a steep edge they take in its tail.", "The rest of the states lies in shells that aren't named, such as most elements' outer s, or in no orbital, as between the atoms. Most metals' empty p shells aren't projected on, so their neighbours' counts and shares take in part of that weight.", "These states are calculated without spin–orbit coupling, which would split Au 5d."], "values": {"filled_shells": {"Ni 3d": {"electrons_per_atom": 8.8, "centre_eV": -1.59, "lower_mark_eV": -4.2, "upper_mark_eV": -0.4}, "Au 5d": {"electrons_per_atom": 9.8, "centre_eV": -4.12, "lower_mark_eV": -5.0, "upper_mark_eV": -1.9}, "N 2p": {"electrons_per_atom": 4.3, "centre_eV": -6.75, "lower_mark_eV": -8.2, "upper_mark_eV": -2.8}, "S 3p": {"electrons_per_atom": 4.5, "centre_eV": -6.83, "lower_mark_eV": -8.3, "upper_mark_eV": -3.0}}, "states_at_the_fermi_level_per_eV_per_atom": 0.71, "mean_states_per_eV_per_atom_in_ranges_from_the_fermi_level": {"−1.5 to 0 eV": 1.97, "−0.3 to 0 eV": 1.05, "0 to 0.3 eV": 0.34, "0 to 1.5 eV": 0.29}, "shares_at_the_fermi_level_percent": {"Ni 3d": 78, "N 2p": 5, "S 3p": 4, "Au 5d": 2, "the rest": 11}, "states_at_the_fermi_level_per_eV_per_atom_of_its_element": {"Ni 3d": 0.92, "Au 5d": 0.082, "N 2p": 0.36, "S 3p": 0.27}}, "structure": {"cell": {"a": 5.437, "c": 14.328}, "sites": [["Ni", "18h", 0.1654, 0.8346, 0.071], ["Au", "6c", 0, 0, 0.2402], ["N", "3a", 0, 0, 0], ["S", "3b", 0, 0, 0.5]], "relaxed_in": "r²SCAN", "starting_structure": "a calculated one from the Alexandria database"}, "ground_state": {"method": "r²SCAN", "program": "our DFT code", "energy_above_hull_meV_per_atom": 74, "magnetic_order": "none"}, "notes_on_the_results": {"notes": ["Within 1.5 eV of the Fermi level the density of states, per eV and atom and averaged over about 0.1 eV, is highest (3.50) at −0.60 eV. It stays above half of that from −0.78 to −0.38 eV. Within 1.5 eV of the Fermi level it is lowest (0.16) at +1.00 eV."]}, "run_times": {"this_property": ["Our DFT code, r²SCAN single point with density of states (10 atoms, 8×8×8 k-mesh, 15×15×15 k-mesh for the density of states): 19 s on 16 vCPUs (AMD EPYC)."]}}